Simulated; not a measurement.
{"formula": "K2CeScTe4", "space_group": "P2/m", "property": "relaxed structure and formation energy", "method": {"name": "r²SCAN+rVV10", "program": "dft"}, "notes": ["A learned potential took the relaxation's first steps, and DFT finished it. No distortion of lower symmetry was looked for, except any that an order of spins or orbitals brings, so the crystal may be unstable against one.", "The values with spin–orbit coupling rest on a further run, with no atom moved and the spins started along c. All the others leave it out.", "The hull is built from a list of measured and predicted phases of these elements, in the same method. Most of those were relaxed by a learned potential and then loosely by DFT, which in a few left the potential's cell as it was.", "In our tests the cohesive energies of 22 transition metals missed by 0.4 eV per atom on average, and a compound carries its elements' errors in proportion.", "A label such as K1 counts that element's sites, in the structure's order.", "The formation energy is relative to bcc K, fcc Ce, hcp Sc (ferromagnetic in r²SCAN+rVV10, unlike the real metal; the moments lower that metal by about 40 meV per Sc atom) and trigonal Te.", "Our list of phases has no other structure of this formula, so none was compared.", "r²SCAN leaves the 4f electron of trivalent Ce at the Fermi level, which can make an insulator a metal. A partly filled 4f shell has several states in r²SCAN, and a calculation can end in one that is up to 0.1 eV per atom above the lowest.", "Its gap is called direct or indirect in the zone of the magnetic cell, which is twice as large as the crystal's primitive cell and folds its bands.", "Beside the open 4f shell of trivalent Ce, Eu or Yb, the gap in r²SCAN+rVV10 usually opens at the 4f levels, and was 4 to 8 times too narrow in our tests on five oxides.", "r²SCAN+rVV10 can choose the wrong magnetic order, or give one to a crystal that really has none.", "The moment on Ce is the spin alone, without the orbital moment, which opposes the spin and is usually larger."], "caution": "Some of these results are doubtful; see the notes after them.", "values": {"formation_energy_eV_per_atom": -1.553, "energy_above_hull_meV_per_atom": 23, "cohesive_energy_eV_per_atom": 4.11, "band_gap_eV": 0.73, "gap_is_direct": true, "least_direct_gap_eV": 0.73, "density_g_per_cm3": 4.6, "volume_Å3_per_atom": 34.94, "magnetic_order": "antiferromagnetic", "kind_of_order_is_decided_in_this_method": false, "net_moment_μB_per_formula_unit": 0.0, "formation_energy_with_spin_orbit_eV_per_atom": -1.545, "band_gap_with_spin_orbit_eV": 0.68, "dimensions_of_bonding": 3, "is_polar": false, "nearest_neighbours_Å": {"Sc–Te": 2.98, "Ce–Te": 3.17, "K–Te": 3.41}, "neighbours": {"K1": "6 Te (4 at 3.57 and 2 at 3.58 Å) [KTe₆ octahedron, angles 77 to 103°]", "K2": "6 Te (4 at 3.41 and 2 at 3.42 Å) [KTe₆ octahedron, angles 77 to 103°]", "Ce": "6 Te (4 at 3.17 and 2 at 3.18 Å) [CeTe₆ octahedron, angles 84 to 96°]", "Sc": "6 Te (2 at 2.98 and 4 at 3.01 Å) [ScTe₆ octahedron, angles 84 to 96°]", "Te1": "1 Sc at 2.98 Å, 2 Ce at 3.17 Å and 3 K (2 at 3.41 and 1 at 3.58 Å)", "Te2": "2 Sc at 3.01 Å, 1 Ce at 3.18 Å and 3 K (1 at 3.42 and 2 at 3.57 Å)"}, "lowest_mixture_of_other_formulas": [{"formula": "KCeTe2", "space_group": "R-3m", "share_of_atoms": 0.5, "formation_energy_eV_per_atom": -1.666, "structure_is_by_analogy": true}, {"formula": "KScTe2", "space_group": "R-3m", "share_of_atoms": 0.5, "formation_energy_eV_per_atom": -1.485, "structure_is_by_analogy": true}], "energy_above_that_mixture_meV_per_atom": 23}, "structure": {"cell": {"a": 7.753, "b": 4.459, "c": 8.483, "beta": 107.6}, "sites": [["K", "1a", 0, 0, 0], ["K", "1e", 0.5, 0.5, 0], ["Ce", "1f", 0, 0.5, 0.5], ["Sc", "1g", 0.5, 0, 0.5], ["Te", "2m", 0.2569, 0, 0.7135], ["Te", "2n", 0.2823, 0.5, 0.2958]], "relaxed_in": "r²SCAN+rVV10", "before_relaxation": {"source": "a calculated one from the Alexandria database", "space_group": "P2/m", "cell": {"a": 7.777, "b": 4.484, "c": 8.614, "beta": 107.41}, "sites": [["K", "1a", 0, 0, 0], ["K", "1e", 0.5, 0.5, 0], ["Ce", "1f", 0, 0.5, 0.5], ["Sc", "1g", 0.5, 0, 0.5], ["Te", "2m", 0.2542, 0, 0.7097], ["Te", "2n", 0.2827, 0.5, 0.2992]]}}, "notes_on_the_results": {"notes": ["Through its 6 Te, Ce shares edges with 2 Ce and 4 Sc. Through its 6 Te, Sc shares edges with 4 Ce and 2 Sc. That count leaves out K.", "The magnetic order is undecided, since the lowest states are too close to rank with confidence."], "on_the_method": {"known_error": "On compounds with a large volume per atom in our tests, it missed measured formation enthalpies by 0.06 eV per atom and volumes by 1.7% on average. Its competing phases and elements may have used any of our builds. Put on one zero, their energies agreed within 0.13 meV per atom in nine of ten, but about one magnetic run in fifty ended in another state."}}, "run_times": {"relaxation_and_ground_state": ["The learned potential PET-MAD, first guess at the structure, which DFT may not use (8 atoms): 14 s on 4 vCPUs (AMD EPYC).", "r²SCAN+rVV10 single point, 7 runs (8 atoms, spin-polarised): from 47 s (50 k-points, light settings) to 96 s (48 k-points, light settings) on 4 vCPUs (Intel Xeon), summing to 7.4 min.", "r²SCAN+rVV10 single point, 12 runs (spin-polarised): from 12 s (16 atoms, 24 k-points, light settings) to 18 min (16 atoms, 72 k-points) on 16 vCPUs, summing to 34 min.", "r²SCAN+rVV10 relaxation, 3 runs (spin-polarised): from 62 s to 2.4 min (both of those: 16 atoms, 36 k-points, 2 steps) on 16 vCPUs, summing to 5.4 min.", "r²SCAN+rVV10 single point (8 atoms, 48 k-points, light settings): 11 s on 4 vCPUs (Intel Xeon).", "r²SCAN+rVV10 single point with band energies, 3 runs (16 atoms, spin-polarised): from 81 s (72 k-points, bands at 85 k-points) to 2.3 min (72 k-points, bands at 35 k-points) on 16 vCPUs, summing to 5.1 min.", "r²SCAN+rVV10+SOC single point with band energies (16 atoms, 24 k-points, bands at 11 k-points): 14 min on 16 vCPUs (Intel Xeon).", "Together these used 16 vCPU-hours."]}}